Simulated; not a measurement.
{"formula": "Ag5Zn3", "space_group": "Cmmm", "property": "orbital make-up of the electronic states", "method": {"name": "r²SCAN, with Löwdin's projections of the states", "program": "our DFT code", "known_error": "In our tests on 61 crystals, our DFT code and VASP agreed within 0.05 eV on a centre and 1 point on a share nine times in ten, but another choice of orbitals often changes a share by 10 to 60% of itself, and typically moves a centre by 0.1 eV, or by 0.3 for an early metal's d and 0.7 for a metal's p."}, "notes": ["Our DFT code projects the states on free atoms' orbitals, made orthogonal by Löwdin's method, and our own script averages over energy, so counts and shares are approximate.", "A shell's centre is the mean energy of the middle 80% of its filled states, over all its element's atoms, and its marks are the means around their 10% and 90% points. Its count includes its share of the bonds, so a formally empty shell has one too.", "In our tests against measurement (in arXiv:1505.05245 and arXiv:2007.11150), r²SCAN put the d states of Zn and Cd 1.6 to 3.2 eV too high.", "Energies are from the Fermi level, and states are counted down to −12 eV, or −17 for Zn 3d. A shell may have gaps between its marks, so its centre is a mean and needn't be a level. Weight in a distant band can pull a mark far out, and the centre too.", "Densities of states are of both spins, and are converged to about 5%, except beside narrow peaks and in dips. Those at the Fermi level are averaged over about 0.1 eV, so beside a steep edge they take in its tail."], "caution": "Some of these results are doubtful; see the notes after them.", "values": {"filled_shells": {"Ag 4d": {"electrons_per_atom": 9.9, "centre_eV": -5.22, "lower_mark_eV": -6.6, "upper_mark_eV": -4.0}, "Zn 3d": {"electrons_per_atom": 10.0, "centre_eV": -7.79, "lower_mark_eV": -8.1, "upper_mark_eV": -7.0}}, "states_at_the_fermi_level_per_eV_per_atom": 0.26, "mean_states_per_eV_per_atom_in_ranges_from_the_fermi_level": {"−1.5 to 0 eV": 0.27, "−0.3 to 0 eV": 0.26, "0 to 0.3 eV": 0.26, "0 to 1.5 eV": 0.24}, "shares_at_the_fermi_level_percent": {"Ag 4d": 9, "Zn 3d": 1, "the rest": 90}, "states_at_the_fermi_level_per_eV_per_atom_of_its_element": {"Ag 4d": 0.038, "Zn 3d": 0.004}}, "structure": {"cell": {"a": 7.479, "b": 8.317, "c": 4.119}, "sites": [["Ag", "2a", 0, 0, 0], ["Ag", "4e", 0.25, 0.25, 0], ["Ag", "4h", 0.2713, 0, 0.5], ["Zn", "2b", 0.5, 0, 0], ["Zn", "4j", 0, 0.2369, 0.5]], "relaxed_in": "r²SCAN", "starting_structure": "a calculated one from the Alexandria database"}, "ground_state": {"method": "r²SCAN", "program": "our DFT code", "energy_above_hull_meV_per_atom": 21, "magnetic_order": "none"}, "notes_on_the_results": {"notes": ["Within 1.5 eV of the Fermi level the density of states, per eV and atom and averaged over about 0.1 eV, is highest (0.31) at −0.85 eV. Within 1.5 eV of the Fermi level it is lowest (0.23) at +1.25 eV.", "The rest of the states lies in shells that aren't named, such as most elements' outer s, or in no orbital, as between the atoms. At the Fermi level it is so large that the named shells are a poor description. Most metals' empty p shells aren't projected on, so their neighbours' counts and shares take in part of that weight."]}, "run_times": {"this_property": ["Our DFT code, r²SCAN single point with density of states (8 atoms, 441 k-points, 2,304-point k-mesh for the density of states): 22 s on 16 vCPUs (AMD EPYC)."]}}